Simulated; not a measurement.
{"formula": "LuScO3", "space_group": "P6_3/mmc", "property": "Seebeck coefficient against doping and temperature", "of": {"carriers": "electrons"}, "method": {"name": "Boltzmann equation at a constant relaxation time, on HSE06's bands with spin–orbit coupling", "program": "The DFT code and BoltzTraP2 26.3.1", "known_error": "In our only tests with gaps over 1 eV in r²SCAN, on three oxides and TiCoSb, whose gaps reach 2.2 eV, it fell short of all 14 measured coefficients, typically by a third. Our tests had bands that were fitted to HSE06's levels at fewer k-points. Our checks add no k-points between the lines that a note describes, so a value can occasionally be off by several times what they show, above all where many bands cross near an edge, as in a supercell."}, "notes": ["Each mass is that of one parabolic band with as many electrons and the same conductivity or Seebeck coefficient.", "While one sign of carrier conducts, the coefficient depends on how the relaxation time changes with energy, and not on its length. The second set of values has scattering in proportion to the density of states, which in doped crystals missed measurements by more, nearly always falling short, and sometimes had the wrong sign.", "The highest power factor is sought among the dopings of 10¹⁷ to 10²¹ per cm³ that give the coefficient the carriers' own sign, and leave the Fermi level within 0.5 eV of the gap.", "Doping only moves the Fermi level in the static crystal's bands, which is crude at 10²¹ per cm³. Phonon drag and polarons are left out, and whether the crystal can be so doped or so heated isn't calculated.", "The remaining notes are on the crystal's structure and ground state.", "The gap in r²SCAN is typically 20 to 30% too narrow, by our tests."], "caution": "Some of these results are doubtful; see the notes after them.", "structure": {"cell": {"a": 3.508, "c": 12.288}, "sites": [["Lu", "2a", 0, 0, 0], ["Sc", "2c", "1/3", "2/3", 0.25], ["O", "2b", 0, 0, 0.25], ["O", "4f", "1/3", "2/3", 0.0816]], "relaxed_in": "r²SCAN", "starting_structure": "a calculated one from the Alexandria database"}, "values": {"net_doping_per_cm3": [1e+18, 1e+19, 1e+20, 1e+21], "seebeck_coefficient_microvolt_per_K": {"300 K": [-627, -428, -231, -56], "600 K": [-688, -490, -292, -100], "900 K": [-723, -525, -327, -132]}, "seebeck_coefficient_with_scattering_by_density_of_states_microvolt_per_K": {"300 K": [-617, -419, -224, -54], "600 K": [-683, -484, -287, -96], "900 K": [-718, -519, -321, -126]}, "seebeck_coefficient_by_axis_microvolt_per_K": {"a": {"300 K": [-627, -428, -231, -56], "600 K": [-688, -490, -292, -100], "900 K": [-723, -525, -327, -132]}, "c": {"300 K": [-631, -434, -242, -69], "600 K": [-707, -508, -311, -116], "900 K": [-765, -567, -370, -192]}}, "conductivity_over_relaxation_time_1e18_per_ohm_m_s": {"300 K": [0.032, 0.32, 3.2, 32], "600 K": [0.032, 0.32, 3.2, 32], "900 K": [0.032, 0.32, 3.2, 31]}, "conductivity_over_relaxation_time_by_axis_1e18_per_ohm_m_s": {"a": {"300 K": [0.049, 0.49, 4.9, 48], "600 K": [0.048, 0.48, 4.8, 47], "900 K": [0.048, 0.48, 4.7, 47]}, "c": {"300 K": [2.2e-05, 0.00022, 0.0022, 0.027], "600 K": [2.4e-05, 0.00024, 0.0024, 0.028], "900 K": [2.7e-05, 0.00027, 0.0027, 0.03]}}, "fermi_level_above_the_conduction_band_bottom_eV": {"300 K": [-0.13, -0.07, 0.0, 0.13], "600 K": [-0.3, -0.18, -0.06, 0.13], "900 K": [-0.49, -0.31, -0.13, 0.12]}, "conductivity_mass_in_electron_masses": {"300 K": [0.87, 0.87, 0.87, 0.88], "600 K": [0.88, 0.88, 0.88, 0.89], "900 K": [0.89, 0.89, 0.89, 0.91]}, "seebeck_mass_in_electron_masses": {"300 K": [2.8, 2.8, 2.7, 1.9], "600 K": [2.3, 2.3, 2.2, 1.8], "900 K": [2.0, 2.0, 1.9, 1.7]}, "highest_power_factor_over_relaxation_time_1e10_W_per_m_K2_s": {"300 K": 19, "600 K": 39, "900 K": 57}, "doping_at_that_power_factor_per_cm3": {"300 K": 2e+20, "600 K": 4e+20, "900 K": 6e+20}, "seebeck_coefficient_at_that_power_factor_microvolt_per_K": {"300 K": -167, "600 K": -168, "900 K": -170}, "gap_of_these_bands_eV": 4.77}, "ground_state": {"method": "r²SCAN", "program": "dft", "energy_above_hull_meV_per_atom": 59, "magnetic_order": "none"}, "notes_on_the_results": {"notes": ["HSE06's levels were calculated at every k-point. A rough fit to them, from r²SCAN's bands, served only to choose the first of those k-points.", "The bands have a gap of 4.77 eV, against a gap of 3.36 eV in r²SCAN with spin–orbit coupling.", "The sums count the calculated bands' states within 1.2 eV of the band edges, with BoltzTraP2's limit on the Fermi function's argument (fd._FD_XMAX) set to 60. For the second set, our script finds the mean squared velocity at each energy in bins of 0.005 meV, on up to eight randomly shifted k-meshes.", "BoltzTraP2 interpolated the bands from 273 k-points that symmetry leaves distinct, and misses further points near the edges by about 1 meV. The crystal's lattice planes lie up to 12.3 Å apart, so each k-point near a band edge was put on a line of 12 across the zone, at right angles to those planes. As a check, the sums were repeated with lines of half as many, and with a Fourier series that is smoother from one line to the next, each time with other random shifts. That changes the given tables of Seebeck coefficients and conductivities by 3% or less, with a coefficient's size taken as at least 86 μV/K and at most 500.", "The values without an axis are for grains of all orientations side by side. It can conduct under 5% as well along c as it does at best, so the coefficient there is of little use.", "The remaining notes are on the crystal's structure and ground state.", "Another structure of this formula, one from the Materials Project in space group Pnma, lies 16 meV per atom below the crystal."]}, "run_times": {"this_property": ["r²SCAN+SOC single point with band energies, 3 runs (10 atoms, 98 k-points): from 9 s (bands at 41 k-points) to 13 s (bands at 70 k-points) on 16 vCPUs, summing to 33 s.", "r²SCAN+SOC single point with band energies, 2 runs (10 atoms, 98 k-points): 11 s (bands at 10 k-points) and 12 s (bands at 7 k-points) on 4 vCPUs (Intel Xeon).", "Gaussian-process model of a hybrid's correction to the bands, 4 runs: 1 to 3 s each on 4 vCPUs (AMD EPYC), summing to 8 s.", "HSE06+SOC single point with band energies, 3 runs (10 atoms, 50 k-points, light settings): from 1.8 min to 2.4 min (both of those: bands at 12 k-points) on 16 vCPUs (Intel Xeon), summing to 6.5 min.", "HSE06+SOC single point with band energies, 5 runs (10 atoms, 50 k-points, light settings): from 67 s (bands at 9 k-points) to 6.0 min (bands at 71 k-points) on 16 vCPUs (Intel Xeon), summing to 20 min.", "BoltzTraP2, band interpolation and Boltzmann transport, 3 runs (10 atoms, 8 bands): from 12 s (273 irreducible k-points) to 15 s (198 irreducible k-points) on 4 vCPUs (AMD EPYC), summing to 41 s.", "Together these used 7.4 vCPU-hours."]}}